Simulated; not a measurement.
{"material": "amorphous Ga₀.₈Al₀.₂O₁.₅ on 4H-SiC", "family": "amorphous insulators on GaN and silicon carbide", "design": {"channel": "4H-SiC", "host": "Ga", "guest": "Al", "share": 0.2, "nitrogen": 0}, "what": "one periodic stack of amorphous Ga₀.₈Al₀.₂O₁.₅ and 4H-SiC(0001), with two interfaces", "formula": "Al9Ga37C120H24O81Si120", "method": "Quenched from the melt with the learned potential PET-MAD, and partly relaxed in r²SCAN with the channel's inner planes held. The barriers use this stack's line-up, HSE06 edges for the channel, and dielectric-dependent PBE0 edges for the vibrating glass. The channel is two mirrored halves, whose backs are capped with hydrogen and face each other across a gap.", "check_against_measurements": {"summary": "Barriers for holes were compared with 18 photoemission values from three groups, mostly of simple oxides on GaN. A change of insulator within one group's values was 0.63 eV off, against 1.03 eV for predicting no change, but among the metal oxides alone it was hardly better than predicting no change. Barriers for electrons failed the same check (1.6 eV off, no better than no change), and oxynitrides, the interface's own dipole and the other properties are unchecked.", "properties": {"barrier for holes": {"bar": "missed, with an error in a change of 0.63 eV, where 0.5 was allowed and predicting no change gives 1.03", "least_change_taken_as_resolved": "0.65 eV"}}, "failed": {"barrier for electrons": "an error in a change of 1.63 eV, against a bar of 0.50 and 1.60 for predicting no change"}}, "known_limit": "Against 12 measured cases on GaN and SiC, ten of this method's conduction edges were within about 0.8 eV, as often high as low. MgO's was about 3 eV too low, and that of an oxide of Al and Ti 1.5 eV too high. So a change in the barrier for electrons between insulators was no better than predicting none.", "caveats": ["By our own rule, a cell is partly crystallised if its cations' strongest Bragg peak is over half a perfect crystal's. Glassy ones have 0.15 to 0.4 of it, and some lie between.", "The hybrid's gaps of these glasses can miss those of real films by about 2 eV either way. Silica's is 9.9 eV against a measured 8.9 (Afanas'ev and Stesmans, 2000), and MgO's barriers on GaN are 2.3 eV for holes and 0.1 for electrons, against a measured 1.2 and 2.8 (Supardan and colleagues, 2019)."], "quench_ps": 14.1, "partly_crystallised": false, "strongest_bragg_peak_of_the_cations": 0.26, "barriers_ev": {"electrons": -1.417, "holes": 3.292}, "r2scan_gap_at_one_k_point_ev": 1.626, "largest_force_left_ev_angstrom": 0.049, "structure_from_learned_potential": {"lattice_angstrom": [[9.228, 5.328, 0.0], [-9.228, 5.328, 0.0], [0.0, 0.0, 45.001]], "sites_fractional": [["Si", 0.9986, 0.5024, 0.6095], ["Si", 0.1642, 0.8332, 0.6091], ["Si", 0.9975, 0.9999, 0.6103], ["Si", 0.1674, 0.335, 0.6105], ["Si", 0.3314, 0.668, 0.6084], ["Si", 0.3362, 0.1688, 0.6107], ["Si", 0.4983, 0.503, 0.6095], ["Si", 0.6657, 0.8402, 0.6083], ["Si", 0.4986, 0.0024, 0.6079], ["Si", 0.6643, 0.3347, 0.609], ["Si", 0.8339, 0.6703, 0.6092], ["Si", 0.8313, 0.1684, 0.6087], ["C", 0.1643, 0.6665, 0.5949], ["C", 0.3317, 0.0006, 0.5953], ["C", 0.167, 0.1671, 0.5968], ["C", 0.3319, 0.5013, 0.5948], ["C", 0.4982, 0.8356, 0.5947], ["C", 0.5, 0.3362, 0.5953], ["C", 0.6669, 0.6712, 0.596], ["C", 0.8336, 0.0039, 0.5946], ["C", 0.6657, 0.1691, 0.5943], ["C", 0.8316, 0.5016, 0.5956], ["C", 0.999, 0.8349, 0.5948], ["C", 0.9994, 0.3351, 0.5962], ["Si", 0.1659, 0.6662, 0.5531], ["Si", 0.3328, 0.0002, 0.5533], ["Si", 0.1669, 0.1666, 0.5541], ["Si", 0.3328, 0.4998, 0.5532], ["Si", 0.4996, 0.8337, 0.5529], ["Si", 0.4998, 0.3337, 0.5534], ["Si", 0.6668, 0.6674, 0.5535], ["Si", 0.8337, 0.0008, 0.553], ["Si", 0.6664, 0.1671, 0.5528], ["Si", 0.8329, 0.5003, 0.5533], ["Si", 0.9998, 0.8337, 0.5532], ["Si", 0.0001, 0.3338, 0.5536], ["C", 0.1667, 0.5, 0.5392], ["C", 0.3333, 0.8333, 0.5392], ["C", 0.1667, 1.0, 0.5392], ["C", 0.3333, 0.3333, 0.5392], ["C", 0.5, 0.6667, 0.5392], ["C", 0.5, 0.1667, 0.5392], ["C", 0.6667, 0.5, 0.5392], ["C", 0.8333, 0.8333, 0.5392], ["C", 0.6667, 1.0, 0.5392], ["C", 0.8333, 0.3333, 0.5392], ["C", 0.0, 0.6667, 0.5392], ["C", 0.0, 0.1667, 0.5392], ["Si", 0.1667, 0.5, 0.4971], ["Si", 0.3333, 0.8333, 0.4971], ["Si", 0.1667, 1.0, 0.4971], ["Si", 0.3333, 0.3333, 0.4971], ["Si", 0.5, 0.6667, 0.4971], ["Si", 0.5, 0.1667, 0.4971], ["Si", 0.6667, 0.5, 0.4971], ["Si", 0.8333, 0.8333, 0.4971], ["Si", 0.6667, 1.0, 0.4971], ["Si", 0.8333, 0.3333, 0.4971], ["Si", 0.0, 0.6667, 0.4971], ["Si", 0.0, 0.1667, 0.4971], ["C", 0.1667, 0.6667, 0.4831], ["C", 0.3333, 0.0, 0.4831], ["C", 0.1667, 0.1667, 0.4831], ["C", 0.3333, 0.5, 0.4831], ["C", 0.5, 0.8333, 0.4831], ["C", 0.5, 0.3333, 0.4831], ["C", 0.6667, 0.6667, 0.4831], ["C", 0.8333, 0.0, 0.4831], ["C", 0.6667, 0.1667, 0.4831], ["C", 0.8333, 0.5, 0.4831], ["C", 0.0, 0.8333, 0.4831], ["C", 0.0, 0.3333, 0.4831], ["Si", 0.1667, 0.6667, 0.4411], ["Si", 0.3333, 0.0, 0.4411], ["Si", 0.1667, 0.1667, 0.4411], ["Si", 0.3333, 0.5, 0.4411], ["Si", 0.5, 0.8333, 0.4411], ["Si", 0.5, 0.3333, 0.4411], ["Si", 0.6667, 0.6667, 0.4411], ["Si", 0.8333, 0.0, 0.4411], ["Si", 0.6667, 0.1667, 0.4411], ["Si", 0.8333, 0.5, 0.4411], ["Si", 0.0, 0.8333, 0.4411], ["Si", 0.0, 0.3333, 0.4411], ["C", 1.0, 0.5, 0.4273], ["C", 0.1667, 0.8333, 0.4273], ["C", 0.0, 0.0, 0.4273], ["C", 0.1667, 0.3333, 0.4273], ["C", 0.3333, 0.6667, 0.4273], ["C", 0.3333, 0.1667, 0.4273], ["C", 0.5, 0.5, 0.4273], ["C", 0.6667, 0.8333, 0.4273], ["C", 0.5, 1.0, 0.4273], ["C", 0.6667, 0.3333, 0.4273], ["C", 0.8333, 0.6667, 0.4273], ["C", 0.8333, 0.1667, 0.4273], ["Si", 1.0, 0.5, 0.3852], ["Si", 0.1667, 0.8333, 0.3852], ["Si", 0.0, 0.0, 0.3852], ["Si", 0.1667, 0.3333, 0.3852], ["Si", 0.3333, 0.6667, 0.3852], ["Si", 0.3333, 0.1667, 0.3852], ["Si", 0.5, 0.5, 0.3852], ["Si", 0.6667, 0.8333, 0.3852], ["Si", 0.5, 1.0, 0.3852], ["Si", 0.6667, 0.3333, 0.3852], ["Si", 0.8333, 0.6667, 0.3852], ["Si", 0.8333, 0.1667, 0.3852], ["C", 0.1667, 0.6667, 0.3712], ["C", 0.3333, 0.0, 0.3712], ["C", 0.1667, 0.1667, 0.3712], ["C", 0.3333, 0.5, 0.3712], ["C", 0.5, 0.8333, 0.3712], ["C", 0.5, 0.3333, 0.3712], ["C", 0.6667, 0.6667, 0.3712], ["C", 0.8333, 0.0, 0.3712], ["C", 0.6667, 0.1667, 0.3712], ["C", 0.8333, 0.5, 0.3712], ["C", 0.0, 0.8333, 0.3712], ["C", 0.0, 0.3333, 0.3712], ["H", 0.1667, 0.6667, 0.3474], ["H", 0.3333, 0.0, 0.3474], ["H", 0.1667, 0.1667, 0.3474], ["H", 0.3333, 0.5, 0.3474], ["H", 0.5, 0.8333, 0.3474], ["H", 0.5, 0.3333, 0.3474], ["H", 0.6667, 0.6667, 0.3474], ["H", 0.8333, 0.0, 0.3474], ["H", 0.6667, 0.1667, 0.3474], ["H", 0.8333, 0.5, 0.3474], ["H", 0.0, 0.8333, 0.3474], ["H", 0.0, 0.3333, 0.3474], ["Si", 0.004, 0.5016, 0.0002], ["Si", 0.1732, 0.8344, 0.0003], ["Si", 0.0016, 0.9951, 0.9981], ["Si", 0.171, 0.3319, 0.9983], ["Si", 0.3338, 0.6668, 0.9988], ["Si", 0.3364, 0.1658, 0.0007], ["Si", 0.503, 0.5015, 0.9998], ["Si", 0.6663, 0.8321, 0.9997], ["Si", 0.5037, 0.0005, 0.9999], ["Si", 0.6708, 0.3323, 0.9996], ["Si", 0.8341, 0.6665, 0.0013], ["Si", 0.8331, 0.1678, 0.9979], ["C", 0.1698, 0.6672, 0.0143], ["C", 0.3374, 0.0008, 0.0142], ["C", 0.1677, 0.1643, 0.0133], ["C", 0.3357, 0.5007, 0.0132], ["C", 0.5008, 0.8331, 0.0135], ["C", 0.5032, 0.3347, 0.0135], ["C", 0.6676, 0.6671, 0.0142], ["C", 0.835, 0.9997, 0.0123], ["C", 0.6673, 0.1659, 0.0142], ["C", 0.8352, 0.4995, 0.0141], ["C", 0.0036, 0.8316, 0.0139], ["C", 0.0035, 0.333, 0.0125], ["Si", 0.1672, 0.6667, 0.0559], ["Si", 0.3342, 0.0002, 0.0561], ["Si", 0.1664, 0.1662, 0.0554], ["Si", 0.3335, 0.5002, 0.0554], ["Si", 0.5001, 0.8333, 0.0556], ["Si", 0.5006, 0.3337, 0.0557], ["Si", 0.6665, 0.6668, 0.0561], ["Si", 0.8338, 0.0002, 0.0549], ["Si", 0.6667, 0.1664, 0.0558], ["Si", 0.8336, 0.4997, 0.0559], ["Si", 0.0008, 0.8332, 0.0558], ["Si", 0.0007, 0.3329, 0.0551], ["C", 0.1667, 0.5, 0.0698], ["C", 0.3333, 0.8333, 0.0698], ["C", 0.1667, 1.0, 0.0698], ["C", 0.3333, 0.3333, 0.0698], ["C", 0.5, 0.6667, 0.0698], ["C", 0.5, 0.1667, 0.0698], ["C", 0.6667, 0.5, 0.0698], ["C", 0.8333, 0.8333, 0.0698], ["C", 0.6667, 1.0, 0.0698], ["C", 0.8333, 0.3333, 0.0698], ["C", 0.0, 0.6667, 0.0698], ["C", 0.0, 0.1667, 0.0698], ["Si", 0.1667, 0.5, 0.1119], ["Si", 0.3333, 0.8333, 0.1119], ["Si", 0.1667, 1.0, 0.1119], ["Si", 0.3333, 0.3333, 0.1119], ["Si", 0.5, 0.6667, 0.1119], ["Si", 0.5, 0.1667, 0.1119], ["Si", 0.6667, 0.5, 0.1119], ["Si", 0.8333, 0.8333, 0.1119], ["Si", 0.6667, 1.0, 0.1119], ["Si", 0.8333, 0.3333, 0.1119], ["Si", 0.0, 0.6667, 0.1119], ["Si", 0.0, 0.1667, 0.1119], ["C", 0.1667, 0.6667, 0.1259], ["C", 0.3333, 0.0, 0.1259], ["C", 0.1667, 0.1667, 0.1259], ["C", 0.3333, 0.5, 0.1259], ["C", 0.5, 0.8333, 0.1259], ["C", 0.5, 0.3333, 0.1259], ["C", 0.6667, 0.6667, 0.1259], ["C", 0.8333, 0.0, 0.1259], ["C", 0.6667, 0.1667, 0.1259], ["C", 0.8333, 0.5, 0.1259], ["C", 0.0, 0.8333, 0.1259], ["C", 0.0, 0.3333, 0.1259], ["Si", 0.1667, 0.6667, 0.1679], ["Si", 0.3333, 0.0, 0.1679], ["Si", 0.1667, 0.1667, 0.1679], ["Si", 0.3333, 0.5, 0.1679], ["Si", 0.5, 0.8333, 0.1679], ["Si", 0.5, 0.3333, 0.1679], ["Si", 0.6667, 0.6667, 0.1679], ["Si", 0.8333, 0.0, 0.1679], ["Si", 0.6667, 0.1667, 0.1679], ["Si", 0.8333, 0.5, 0.1679], ["Si", 0.0, 0.8333, 0.1679], ["Si", 0.0, 0.3333, 0.1679], ["C", 1.0, 0.5, 0.1817], ["C", 0.1667, 0.8333, 0.1817], ["C", 0.0, 0.0, 0.1817], ["C", 0.1667, 0.3333, 0.1817], ["C", 0.3333, 0.6667, 0.1817], ["C", 0.3333, 0.1667, 0.1817], ["C", 0.5, 0.5, 0.1817], ["C", 0.6667, 0.8333, 0.1817], ["C", 0.5, 1.0, 0.1817], ["C", 0.6667, 0.3333, 0.1817], ["C", 0.8333, 0.6667, 0.1817], ["C", 0.8333, 0.1667, 0.1817], ["Si", 1.0, 0.5, 0.2238], ["Si", 0.1667, 0.8333, 0.2238], ["Si", 0.0, 0.0, 0.2238], ["Si", 0.1667, 0.3333, 0.2238], ["Si", 0.3333, 0.6667, 0.2238], ["Si", 0.3333, 0.1667, 0.2238], ["Si", 0.5, 0.5, 0.2238], ["Si", 0.6667, 0.8333, 0.2238], ["Si", 0.5, 1.0, 0.2238], ["Si", 0.6667, 0.3333, 0.2238], ["Si", 0.8333, 0.6667, 0.2238], ["Si", 0.8333, 0.1667, 0.2238], ["C", 0.1667, 0.6667, 0.2378], ["C", 0.3333, 0.0, 0.2378], ["C", 0.1667, 0.1667, 0.2378], ["C", 0.3333, 0.5, 0.2378], ["C", 0.5, 0.8333, 0.2378], ["C", 0.5, 0.3333, 0.2378], ["C", 0.6667, 0.6667, 0.2378], ["C", 0.8333, 0.0, 0.2378], ["C", 0.6667, 0.1667, 0.2378], ["C", 0.8333, 0.5, 0.2378], ["C", 0.0, 0.8333, 0.2378], ["C", 0.0, 0.3333, 0.2378], ["H", 0.1667, 0.6667, 0.2616], ["H", 0.3333, 0.0, 0.2616], ["H", 0.1667, 0.1667, 0.2616], ["H", 0.3333, 0.5, 0.2616], ["H", 0.5, 0.8333, 0.2616], ["H", 0.5, 0.3333, 0.2616], ["H", 0.6667, 0.6667, 0.2616], ["H", 0.8333, 0.0, 0.2616], ["H", 0.6667, 0.1667, 0.2616], ["H", 0.8333, 0.5, 0.2616], ["H", 0.0, 0.8333, 0.2616], ["H", 0.0, 0.3333, 0.2616], ["O", 0.9827, 0.5035, 0.6465], ["O", 0.4015, 0.1078, 0.7025], ["O", 0.0784, 0.3316, 0.802], ["O", 0.5131, 0.8804, 0.6938], ["O", 0.3566, 0.8224, 0.9146], ["Al", 0.6631, 0.0113, 0.6674], ["O", 0.5106, 0.6973, 0.7415], ["O", 0.5109, 0.0139, 0.6449], ["O", 0.1688, 0.7406, 0.6984], ["O", 0.8308, 0.8294, 0.9133], ["O", 0.6009, 0.8604, 0.7998], ["Al", 0.1842, 0.1158, 0.8937], ["O", 0.1592, 0.8202, 0.6449], ["O", 0.3435, 0.2828, 0.9065], ["Ga", 0.9856, 0.1417, 0.7871], ["O", 0.3555, 0.8688, 0.7464], ["Ga", 0.3138, 0.2066, 0.7182], ["Ga", 0.5005, 0.1435, 0.8021], ["Ga", 0.7423, 0.806, 0.7847], ["O", 0.5156, 0.151, 0.9158], ["Ga", 0.3277, 0.7388, 0.6806], ["O", 0.412, 0.2798, 0.7547], ["O", 0.9116, 0.2808, 0.8613], ["O", 0.6929, 0.5242, 0.9178], ["O", 0.6354, 0.9753, 0.7435], ["O", 0.6872, 0.3344, 0.9633], ["O", 0.6871, 0.0228, 0.9166], ["O", 0.8626, 0.5149, 0.6952], ["Ga", 0.0471, 0.668, 0.8379], ["Ga", 0.155, 0.5098, 0.7811], ["O", 0.2366, 0.767, 0.854], ["O", 0.7944, 0.1567, 0.8045], ["Ga", 0.5051, 0.0271, 0.7223], ["Ga", 0.6656, 0.0023, 0.8313], ["O", 0.6039, 0.3465, 0.8015], ["Ga", 0.3113, 0.3269, 0.7823], ["Ga", 0.3348, 0.4626, 0.6671], ["O", 0.0034, 0.6791, 0.9231], ["O", 0.6533, 0.1614, 0.6898], ["Al", 0.4504, 0.6289, 0.8158], ["O", 0.9395, 0.79, 0.6972], ["O", 0.4947, 0.5059, 0.6453], ["O", 0.1723, 0.3404, 0.6465], ["Ga", 0.9346, 0.3397, 0.8242], ["Ga", 0.7483, 0.1597, 0.7622], ["O", 0.8202, 0.662, 0.9647], ["O", 0.6784, 0.5324, 0.7422], ["O", 0.9158, 0.9489, 0.7995], ["O", 0.1965, 0.8454, 0.9637], ["Ga", 0.347, 0.3326, 0.9455], ["Ga", 0.6199, 0.7371, 0.8734], ["Ga", 0.0005, 0.849, 0.934], ["Al", 0.1728, 0.7667, 0.7375], ["Ga", 0.9878, 0.9127, 0.7294], ["O", 0.8024, 0.3525, 0.753], ["Ga", 0.2894, 0.9545, 0.843], ["O", 0.8158, 0.1727, 0.9629], ["O", 0.6884, 0.6277, 0.8555], ["O", 0.6619, 0.3208, 0.6463], ["Al", 0.3792, 0.5251, 0.7272], ["O", 0.2615, 0.4362, 0.7574], ["O", 0.3331, 0.6653, 0.6444], ["Al", 0.4665, 0.2331, 0.8878], ["O", 0.6447, 0.8096, 0.9631], ["O", 0.9237, 0.1723, 0.7506], ["O", 0.7285, 0.9307, 0.8615], ["Al", 0.6582, 0.8409, 0.7188], ["O", 0.0011, 0.976, 0.9627], ["O", 0.67, 0.7119, 0.6928], ["O", 0.1577, 0.142, 0.7829], ["O", 0.9789, 0.986, 0.6461], ["Al", 0.6956, 0.1855, 0.9359], ["Ga", 0.4671, 0.8101, 0.7671], ["Ga", 0.6228, 0.3598, 0.7588], ["O", 0.0261, 0.1157, 0.891], ["O", 0.0085, 0.5203, 0.964], ["Ga", 0.3136, 0.6957, 0.8817], ["O", 0.1579, 0.5461, 0.9022], ["Ga", 0.9599, 0.162, 0.7101], ["O", 0.3041, 0.5697, 0.6971], ["O", 0.9623, 0.3293, 0.6984], ["O", 0.0181, 0.5298, 0.8099], ["Ga", 0.8395, 0.5077, 0.9416], ["O", 0.5055, 0.5, 0.9624], ["O", 0.3476, 0.1684, 0.9639], ["O", 0.3628, 0.1714, 0.6463], ["O", 0.5597, 0.1456, 0.7627], ["O", 0.8154, 0.1681, 0.6456], ["O", 0.5201, 0.0469, 0.8349], ["Ga", 0.8385, 0.0058, 0.9], ["O", 0.0732, 0.8453, 0.8287], ["Ga", 0.9426, 0.4506, 0.7255], ["O", 0.3083, 0.105, 0.8665], ["Ga", 0.5282, 0.8512, 0.9353], ["O", 0.0957, 0.5825, 0.7489], ["Ga", 0.3479, 0.012, 0.9385], ["O", 0.4407, 0.676, 0.854], ["O", 0.3066, 0.0217, 0.8039], ["Ga", 0.9702, 0.4228, 0.8888], ["Ga", 0.671, 0.6727, 0.9373], ["O", 0.3849, 0.4295, 0.8178], ["O", 0.8027, 0.8491, 0.7448], ["O", 0.5884, 0.3581, 0.8623], ["O", 0.0885, 0.8591, 0.7552], ["Al", 0.5019, 0.1615, 0.6658], ["Ga", 0.7562, 0.6113, 0.7076], ["O", 0.1031, 0.1052, 0.7163], ["Ga", 0.1696, 0.6683, 0.9388], ["O", 0.7998, 0.9958, 0.6942], ["Ga", 0.0118, 0.6879, 0.669], ["O", 0.3288, 0.6764, 0.9624], ["O", 0.5413, 0.7024, 0.9111], ["Ga", 0.8213, 0.839, 0.6656], ["O", 0.3772, 0.3874, 0.703], ["O", 0.8229, 0.3546, 0.9157], ["O", 0.673, 0.8658, 0.6447], ["O", 0.1912, 0.3315, 0.9624], ["O", 0.1815, 0.9817, 0.9167], ["O", 0.3321, 0.6637, 0.7939], ["Ga", 0.7462, 0.5251, 0.88], ["O", 0.8423, 0.6801, 0.6462], ["Ga", 0.5766, 0.4661, 0.828], ["Ga", 0.1072, 0.9522, 0.794], ["Ga", 0.831, 0.3348, 0.668], ["O", 0.6139, 0.6322, 0.8012], ["O", 0.5041, 0.0006, 0.9623], ["O", 0.9179, 0.5478, 0.8661]]}, "structure_after_r2scan": {"lattice_angstrom": [[9.228, 5.328, 0.0], [-9.228, 5.328, 0.0], [0.0, 0.0, 45.001]], "sites_fractional": [["Si", 0.9982, 0.5011, 0.6093], ["Si", 0.1641, 0.8319, 0.609], ["Si", 0.9968, 0.9982, 0.6103], ["Si", 0.1665, 0.3334, 0.6105], ["Si", 0.331, 0.6664, 0.6083], ["Si", 0.3357, 0.1674, 0.6107], ["Si", 0.498, 0.5016, 0.6095], ["Si", 0.6648, 0.8385, 0.6081], ["Si", 0.4979, 0.0008, 0.6078], ["Si", 0.6638, 0.3332, 0.6089], ["Si", 0.8332, 0.6685, 0.6089], ["Si", 0.8307, 0.1668, 0.6085], ["C", 0.1642, 0.6654, 0.595], ["C", 0.3311, 0.9994, 0.5954], ["C", 0.1663, 0.1657, 0.5971], ["C", 0.3314, 0.4999, 0.5949], ["C", 0.4975, 0.8342, 0.5948], ["C", 0.4996, 0.3352, 0.5954], ["C", 0.6663, 0.6697, 0.5961], ["C", 0.8331, 0.0024, 0.5947], ["C", 0.6651, 0.1677, 0.5945], ["C", 0.8311, 0.5001, 0.5957], ["C", 0.9989, 0.8337, 0.5949], ["C", 0.9988, 0.3338, 0.5963], ["Si", 0.1659, 0.666, 0.5531], ["Si", 0.3326, 0.9999, 0.5533], ["Si", 0.1667, 0.1662, 0.5541], ["Si", 0.3327, 0.4995, 0.5532], ["Si", 0.4995, 0.8335, 0.5528], ["Si", 0.4998, 0.3335, 0.5534], ["Si", 0.6668, 0.6673, 0.5534], ["Si", 0.8337, 0.0007, 0.553], ["Si", 0.6663, 0.1669, 0.5528], ["Si", 0.8328, 0.5, 0.5532], ["Si", 0.9999, 0.8336, 0.5532], ["Si", 0.0, 0.3335, 0.5535], ["C", 0.1667, 0.5, 0.5392], ["C", 0.3333, 0.8333, 0.5392], ["C", 0.1667, 1.0, 0.5392], ["C", 0.3333, 0.3333, 0.5392], ["C", 0.5, 0.6667, 0.5392], ["C", 0.5, 0.1667, 0.5392], ["C", 0.6667, 0.5, 0.5392], ["C", 0.8333, 0.8333, 0.5392], ["C", 0.6667, 1.0, 0.5392], ["C", 0.8333, 0.3333, 0.5392], ["C", 0.0, 0.6667, 0.5392], ["C", 0.0, 0.1667, 0.5392], ["Si", 0.1667, 0.5, 0.4971], ["Si", 0.3333, 0.8333, 0.4971], ["Si", 0.1667, 1.0, 0.4971], ["Si", 0.3333, 0.3333, 0.4971], ["Si", 0.5, 0.6667, 0.4971], ["Si", 0.5, 0.1667, 0.4971], ["Si", 0.6667, 0.5, 0.4971], ["Si", 0.8333, 0.8333, 0.4971], ["Si", 0.6667, 1.0, 0.4971], ["Si", 0.8333, 0.3333, 0.4971], ["Si", 0.0, 0.6667, 0.4971], ["Si", 0.0, 0.1667, 0.4971], ["C", 0.1667, 0.6667, 0.4831], ["C", 0.3333, 0.0, 0.4831], ["C", 0.1667, 0.1667, 0.4831], ["C", 0.3333, 0.5, 0.4831], ["C", 0.5, 0.8333, 0.4831], ["C", 0.5, 0.3333, 0.4831], ["C", 0.6667, 0.6667, 0.4831], ["C", 0.8333, 0.0, 0.4831], ["C", 0.6667, 0.1667, 0.4831], ["C", 0.8333, 0.5, 0.4831], ["C", 0.0, 0.8333, 0.4831], ["C", 0.0, 0.3333, 0.4831], ["Si", 0.1667, 0.6667, 0.4411], ["Si", 0.3333, 0.0, 0.4411], ["Si", 0.1667, 0.1667, 0.4411], ["Si", 0.3333, 0.5, 0.4411], ["Si", 0.5, 0.8333, 0.4411], ["Si", 0.5, 0.3333, 0.4411], ["Si", 0.6667, 0.6667, 0.4411], ["Si", 0.8333, 0.0, 0.4411], ["Si", 0.6667, 0.1667, 0.4411], ["Si", 0.8333, 0.5, 0.4411], ["Si", 0.0, 0.8333, 0.4411], ["Si", 0.0, 0.3333, 0.4411], ["C", 1.0, 0.5, 0.4273], ["C", 0.1667, 0.8333, 0.4273], ["C", 0.0, 0.0, 0.4273], ["C", 0.1667, 0.3333, 0.4273], ["C", 0.3333, 0.6667, 0.4273], ["C", 0.3333, 0.1667, 0.4273], ["C", 0.5, 0.5, 0.4273], ["C", 0.6667, 0.8333, 0.4273], ["C", 0.5, 1.0, 0.4273], ["C", 0.6667, 0.3333, 0.4273], ["C", 0.8333, 0.6667, 0.4273], ["C", 0.8333, 0.1667, 0.4273], ["Si", 1.0, 0.5, 0.3852], ["Si", 0.1667, 0.8333, 0.3852], ["Si", 0.0, 0.0, 0.3852], ["Si", 0.1667, 0.3333, 0.3852], ["Si", 0.3333, 0.6667, 0.3852], ["Si", 0.3333, 0.1667, 0.3852], ["Si", 0.5, 0.5, 0.3852], ["Si", 0.6667, 0.8333, 0.3852], ["Si", 0.5, 1.0, 0.3852], ["Si", 0.6667, 0.3333, 0.3852], ["Si", 0.8333, 0.6667, 0.3852], ["Si", 0.8333, 0.1667, 0.3852], ["C", 0.1667, 0.6667, 0.3712], ["C", 0.3333, 0.0, 0.3712], ["C", 0.1667, 0.1667, 0.3712], ["C", 0.3333, 0.5, 0.3712], ["C", 0.5, 0.8333, 0.3712], ["C", 0.5, 0.3333, 0.3712], ["C", 0.6667, 0.6667, 0.3712], ["C", 0.8333, 0.0, 0.3712], ["C", 0.6667, 0.1667, 0.3712], ["C", 0.8333, 0.5, 0.3712], ["C", 0.0, 0.8333, 0.3712], ["C", 0.0, 0.3333, 0.3712], ["H", 0.1667, 0.6667, 0.3474], ["H", 0.3333, 0.0, 0.3474], ["H", 0.1667, 0.1667, 0.3474], ["H", 0.3333, 0.5, 0.3474], ["H", 0.5, 0.8333, 0.3474], ["H", 0.5, 0.3333, 0.3474], ["H", 0.6667, 0.6667, 0.3474], ["H", 0.8333, 0.0, 0.3474], ["H", 0.6667, 0.1667, 0.3474], ["H", 0.8333, 0.5, 0.3474], ["H", 0.0, 0.8333, 0.3474], ["H", 0.0, 0.3333, 0.3474], ["Si", 0.0025, 0.5007, 0.0004], ["Si", 0.1712, 0.8333, 0.0006], ["Si", 0.0, 0.9944, 0.9982], ["Si", 0.1695, 0.3313, 0.9985], ["Si", 0.3329, 0.6663, 0.9991], ["Si", 0.3346, 0.1648, 0.001], ["Si", 0.5014, 0.5002, 0.0002], ["Si", 0.6652, 0.8312, 1.0], ["Si", 0.5025, 1.0, 0.0004], ["Si", 0.6691, 0.3313, 0.9999], ["Si", 0.8327, 0.6657, 0.0014], ["Si", 0.8319, 0.1667, 0.9981], ["C", 0.1685, 0.6662, 0.0142], ["C", 0.336, 0.9999, 0.0142], ["C", 0.1662, 0.1635, 0.0133], ["C", 0.3345, 0.5002, 0.0132], ["C", 0.5, 0.8326, 0.0136], ["C", 0.5018, 0.3335, 0.0136], ["C", 0.6666, 0.6662, 0.0142], ["C", 0.8341, 0.9992, 0.0122], ["C", 0.6665, 0.1653, 0.0143], ["C", 0.8341, 0.4989, 0.0141], ["C", 0.0021, 0.8308, 0.0138], ["C", 0.0021, 0.3322, 0.0124], ["Si", 0.167, 0.6664, 0.056], ["Si", 0.3339, 0.0001, 0.0561], ["Si", 0.166, 0.166, 0.0554], ["Si", 0.3333, 0.5001, 0.0555], ["Si", 0.5, 0.8333, 0.0558], ["Si", 0.5004, 0.3335, 0.0558], ["Si", 0.6663, 0.6666, 0.0561], ["Si", 0.8336, 0.0002, 0.055], ["Si", 0.6665, 0.1663, 0.0559], ["Si", 0.8335, 0.4996, 0.056], ["Si", 0.0006, 0.8329, 0.0558], ["Si", 0.0005, 0.3328, 0.0551], ["C", 0.1667, 0.5, 0.0698], ["C", 0.3333, 0.8333, 0.0698], ["C", 0.1667, 1.0, 0.0698], ["C", 0.3333, 0.3333, 0.0698], ["C", 0.5, 0.6667, 0.0698], ["C", 0.5, 0.1667, 0.0698], ["C", 0.6667, 0.5, 0.0698], ["C", 0.8333, 0.8333, 0.0698], ["C", 0.6667, 1.0, 0.0698], ["C", 0.8333, 0.3333, 0.0698], ["C", 0.0, 0.6667, 0.0698], ["C", 0.0, 0.1667, 0.0698], ["Si", 0.1667, 0.5, 0.1119], ["Si", 0.3333, 0.8333, 0.1119], ["Si", 0.1667, 1.0, 0.1119], ["Si", 0.3333, 0.3333, 0.1119], ["Si", 0.5, 0.6667, 0.1119], ["Si", 0.5, 0.1667, 0.1119], ["Si", 0.6667, 0.5, 0.1119], ["Si", 0.8333, 0.8333, 0.1119], ["Si", 0.6667, 1.0, 0.1119], ["Si", 0.8333, 0.3333, 0.1119], ["Si", 0.0, 0.6667, 0.1119], ["Si", 0.0, 0.1667, 0.1119], ["C", 0.1667, 0.6667, 0.1259], ["C", 0.3333, 0.0, 0.1259], ["C", 0.1667, 0.1667, 0.1259], ["C", 0.3333, 0.5, 0.1259], ["C", 0.5, 0.8333, 0.1259], ["C", 0.5, 0.3333, 0.1259], ["C", 0.6667, 0.6667, 0.1259], ["C", 0.8333, 0.0, 0.1259], ["C", 0.6667, 0.1667, 0.1259], ["C", 0.8333, 0.5, 0.1259], ["C", 0.0, 0.8333, 0.1259], ["C", 0.0, 0.3333, 0.1259], ["Si", 0.1667, 0.6667, 0.1679], ["Si", 0.3333, 0.0, 0.1679], ["Si", 0.1667, 0.1667, 0.1679], ["Si", 0.3333, 0.5, 0.1679], ["Si", 0.5, 0.8333, 0.1679], ["Si", 0.5, 0.3333, 0.1679], ["Si", 0.6667, 0.6667, 0.1679], ["Si", 0.8333, 0.0, 0.1679], ["Si", 0.6667, 0.1667, 0.1679], ["Si", 0.8333, 0.5, 0.1679], ["Si", 0.0, 0.8333, 0.1679], ["Si", 0.0, 0.3333, 0.1679], ["C", 1.0, 0.5, 0.1817], ["C", 0.1667, 0.8333, 0.1817], ["C", 0.0, 0.0, 0.1817], ["C", 0.1667, 0.3333, 0.1817], ["C", 0.3333, 0.6667, 0.1817], ["C", 0.3333, 0.1667, 0.1817], ["C", 0.5, 0.5, 0.1817], ["C", 0.6667, 0.8333, 0.1817], ["C", 0.5, 1.0, 0.1817], ["C", 0.6667, 0.3333, 0.1817], ["C", 0.8333, 0.6667, 0.1817], ["C", 0.8333, 0.1667, 0.1817], ["Si", 1.0, 0.5, 0.2238], ["Si", 0.1667, 0.8333, 0.2238], ["Si", 0.0, 0.0, 0.2238], ["Si", 0.1667, 0.3333, 0.2238], ["Si", 0.3333, 0.6667, 0.2238], ["Si", 0.3333, 0.1667, 0.2238], ["Si", 0.5, 0.5, 0.2238], ["Si", 0.6667, 0.8333, 0.2238], ["Si", 0.5, 1.0, 0.2238], ["Si", 0.6667, 0.3333, 0.2238], ["Si", 0.8333, 0.6667, 0.2238], ["Si", 0.8333, 0.1667, 0.2238], ["C", 0.1667, 0.6667, 0.2378], ["C", 0.3333, 0.0, 0.2378], ["C", 0.1667, 0.1667, 0.2378], ["C", 0.3333, 0.5, 0.2378], ["C", 0.5, 0.8333, 0.2378], ["C", 0.5, 0.3333, 0.2378], ["C", 0.6667, 0.6667, 0.2378], ["C", 0.8333, 0.0, 0.2378], ["C", 0.6667, 0.1667, 0.2378], ["C", 0.8333, 0.5, 0.2378], ["C", 0.0, 0.8333, 0.2378], ["C", 0.0, 0.3333, 0.2378], ["H", 0.1667, 0.6667, 0.2616], ["H", 0.3333, 0.0, 0.2616], ["H", 0.1667, 0.1667, 0.2616], ["H", 0.3333, 0.5, 0.2616], ["H", 0.5, 0.8333, 0.2616], ["H", 0.5, 0.3333, 0.2616], ["H", 0.6667, 0.6667, 0.2616], ["H", 0.8333, 0.0, 0.2616], ["H", 0.6667, 0.1667, 0.2616], ["H", 0.8333, 0.5, 0.2616], ["H", 0.0, 0.8333, 0.2616], ["H", 0.0, 0.3333, 0.2616], ["O", 0.9828, 0.502, 0.6466], ["O", 0.4017, 0.1069, 0.7027], ["O", 0.0775, 0.3259, 0.8017], ["O", 0.5123, 0.8771, 0.694], ["O", 0.352, 0.8199, 0.9148], ["Al", 0.6623, 0.0089, 0.6672], ["O", 0.5091, 0.6933, 0.7415], ["O", 0.5099, 0.0111, 0.645], ["O", 0.1673, 0.7374, 0.6984], ["O", 0.8239, 0.8241, 0.9136], ["O", 0.5984, 0.852, 0.8004], ["Al", 0.1791, 0.1117, 0.8942], ["O", 0.1596, 0.8184, 0.645], ["O", 0.3388, 0.2789, 0.9068], ["Ga", 0.9864, 0.1371, 0.7865], ["O", 0.3543, 0.8653, 0.7464], ["Ga", 0.314, 0.206, 0.718], ["Ga", 0.4992, 0.1399, 0.8026], ["Ga", 0.7425, 0.7999, 0.7844], ["O", 0.5109, 0.1468, 0.9162], ["Ga", 0.3263, 0.7371, 0.6802], ["O", 0.4141, 0.2828, 0.7544], ["O", 0.915, 0.2786, 0.8618], ["O", 0.6875, 0.5197, 0.9182], ["O", 0.6334, 0.9712, 0.7441], ["O", 0.6843, 0.3319, 0.9635], ["O", 0.68, 0.017, 0.9173], ["O", 0.8595, 0.5101, 0.6955], ["Ga", 0.0443, 0.6628, 0.8385], ["Ga", 0.154, 0.5068, 0.7814], ["O", 0.2331, 0.7628, 0.8547], ["O", 0.7932, 0.1504, 0.805], ["Ga", 0.5047, 0.0245, 0.7222], ["Ga", 0.6634, 0.996, 0.8317], ["O", 0.601, 0.3428, 0.802], ["Ga", 0.3117, 0.3266, 0.7824], ["Ga", 0.3338, 0.4642, 0.6664], ["O", 0.9991, 0.6759, 0.923], ["O", 0.6511, 0.1572, 0.6901], ["Al", 0.4547, 0.6324, 0.8159], ["O", 0.9381, 0.7861, 0.6973], ["O", 0.4947, 0.505, 0.6454], ["O", 0.1707, 0.3387, 0.6467], ["Ga", 0.9365, 0.3335, 0.8246], ["Ga", 0.7467, 0.1557, 0.7629], ["O", 0.8184, 0.6605, 0.9645], ["O", 0.6867, 0.5326, 0.7431], ["O", 0.9168, 0.9446, 0.7986], ["O", 0.1934, 0.8427, 0.9637], ["Ga", 0.3436, 0.3302, 0.946], ["Ga", 0.6174, 0.7339, 0.8746], ["Ga", 0.9951, 0.8447, 0.9346], ["Al", 0.1717, 0.7631, 0.7373], ["Ga", 0.9871, 0.9097, 0.7291], ["O", 0.802, 0.3487, 0.7538], ["Ga", 0.2863, 0.95, 0.8435], ["O", 0.8134, 0.1705, 0.9629], ["O", 0.6821, 0.6219, 0.8565], ["O", 0.6618, 0.3188, 0.6466], ["Al", 0.376, 0.5219, 0.7269], ["O", 0.2588, 0.4329, 0.7572], ["O", 0.333, 0.6612, 0.6445], ["Al", 0.4615, 0.2291, 0.8885], ["O", 0.6414, 0.8064, 0.9634], ["O", 0.9214, 0.1678, 0.7506], ["O", 0.7255, 0.9269, 0.8622], ["Al", 0.6563, 0.8377, 0.7187], ["O", 0.9983, 0.9738, 0.9627], ["O", 0.6685, 0.7083, 0.6929], ["O", 0.1597, 0.14, 0.7829], ["O", 0.9769, 0.9826, 0.6463], ["Al", 0.6896, 0.1808, 0.9368], ["Ga", 0.4662, 0.8065, 0.767], ["Ga", 0.6234, 0.3582, 0.7596], ["O", 0.02, 0.1103, 0.8918], ["O", 0.0061, 0.5191, 0.9639], ["Ga", 0.3123, 0.6928, 0.8825], ["O", 0.1546, 0.5436, 0.9025], ["Ga", 0.9578, 0.1584, 0.71], ["O", 0.3026, 0.5689, 0.6972], ["O", 0.9583, 0.325, 0.6987], ["O", 0.0204, 0.5245, 0.8108], ["Ga", 0.8353, 0.5042, 0.9421], ["O", 0.5032, 0.4977, 0.9626], ["O", 0.3445, 0.1665, 0.964], ["O", 0.3627, 0.1693, 0.6463], ["O", 0.5583, 0.1428, 0.7631], ["O", 0.8145, 0.1656, 0.6458], ["O", 0.5175, 0.0398, 0.8346], ["Ga", 0.8331, 0.0018, 0.9014], ["O", 0.0713, 0.8386, 0.8279], ["Ga", 0.9394, 0.4468, 0.7257], ["O", 0.3038, 0.1004, 0.8669], ["Ga", 0.5201, 0.8451, 0.9367], ["O", 0.0933, 0.5792, 0.7491], ["Ga", 0.3433, 0.01, 0.9393], ["O", 0.4399, 0.6757, 0.8542], ["O", 0.3057, 0.0203, 0.8047], ["Ga", 0.9668, 0.4189, 0.8896], ["Ga", 0.6649, 0.6674, 0.9382], ["O", 0.3844, 0.4299, 0.8177], ["O", 0.8017, 0.8459, 0.7446], ["O", 0.584, 0.3527, 0.8628], ["O", 0.0881, 0.856, 0.7549], ["Al", 0.5012, 0.1593, 0.6655], ["Ga", 0.7553, 0.6086, 0.7077], ["O", 0.1019, 0.1032, 0.7167], ["Ga", 0.1661, 0.6671, 0.9393], ["O", 0.7973, 0.9924, 0.6944], ["Ga", 0.0107, 0.6855, 0.6685], ["O", 0.3292, 0.678, 0.9624], ["O", 0.5336, 0.6966, 0.9117], ["Ga", 0.8184, 0.8344, 0.665], ["O", 0.3749, 0.3858, 0.7027], ["O", 0.8171, 0.3503, 0.9157], ["O", 0.6709, 0.8629, 0.6448], ["O", 0.1887, 0.331, 0.9624], ["O", 0.1763, 0.9773, 0.9171], ["O", 0.3318, 0.6601, 0.7938], ["Ga", 0.742, 0.5197, 0.8806], ["O", 0.8408, 0.6769, 0.6462], ["Ga", 0.573, 0.4621, 0.8287], ["Ga", 0.1085, 0.9492, 0.7937], ["Ga", 0.8312, 0.3328, 0.6675], ["O", 0.6159, 0.6279, 0.8014], ["O", 0.5021, 1.0, 0.9625], ["O", 0.9123, 0.5414, 0.866]]}, "definitions": "The barrier for holes is the channel's valence edge less the insulator's, and that for electrons is the insulator's conduction edge less the channel's. By our own rule, the glass's valence edge passes over one filled level for every 20 anions, which in oxides usually puts it 0.2 to 0.7 eV under the highest, and with nitrogen can put it further. Its conduction edge passes over up to as many empty levels that are spread over fewer than ten atoms.", "run_times": ["r²SCAN and HSE06 on the channel's crystal (8 atoms): 8 s on 16 vCPUs (Intel Xeon).", "melt, quench and vibrations of the glass with PET-MAD, 6 runs (125 atoms): 2,249 to 2,821 s each on 4 vCPUs (AMD EPYC).", "r²SCAN relaxation of the glass in the DFT code, 6 runs (125 atoms): 115 to 425 s each on 16 vCPUs (AMD EPYC, Intel Xeon).", "levels of the glass in the DFT code, once with HSE06 and twice with dielectric-dependent PBE0, 6 runs (125 atoms): 427 to 849 s each on 16 vCPUs (AMD EPYC, Intel Xeon).", "melt and quench of the insulator on the channel with PET-MAD, 10 runs (295 atoms): 1,095 to 3,168 s each on 16 vCPUs (AMD EPYC, Intel Xeon).", "r²SCAN relaxation of the stack in the DFT code, 10 runs (391 atoms): 249 to 512 s each on 16 vCPUs (Intel Xeon)."]}